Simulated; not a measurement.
{"formula": "TaNbMo2", "space_group": "F-43m", "property": "relaxed structure and formation energy", "method": {"name": "r²SCAN", "program": "dft", "known_error": "On alloys and other crystals with few anions or none in our tests, it missed measured formation enthalpies by 0.05 eV per atom and volumes by 1.5% on average. Its competing phases and elements may have used any of our builds. Put on one zero, their energies agreed within 0.13 meV per atom in nine of ten, but about one magnetic run in fifty ended in another state."}, "notes": ["A learned potential took the relaxation's first steps, and DFT finished it. No distortion of lower symmetry was looked for, except any that an order of spins or orbitals brings, so the crystal may be unstable against one.", "The values with spin–orbit coupling rest on a further run, with no atom moved. All the others leave it out.", "The hull is built from a list of measured and predicted phases of these elements, in the same method. Most of those were relaxed by a learned potential and then loosely by DFT, which in a few left the potential's cell as it was.", "In our tests the cohesive energies of 22 transition metals missed by 0.4 eV per atom on average, and a compound carries its elements' errors in proportion.", "The states at the Fermi level are averaged over about 0.1 eV.", "A label such as Mo1 counts that element's sites, in the structure's order.", "The formation energy is relative to bcc Ta, bcc Nb and bcc Mo."], "caution": "Some of these results are doubtful; see the notes after them.", "structure": {"cell": {"a": 6.433}, "sites": [["Ta", "4a", 0, 0, 0], ["Nb", "4c", 0.25, 0.25, 0.25], ["Mo", "4b", 0.5, 0.5, 0.5], ["Mo", "4d", 0.75, 0.75, 0.75]], "relaxed_in": "r²SCAN", "before_relaxation": {"source": "a calculated one from the Open Quantum Materials Database", "space_group": "F-43m", "cell": {"a": 6.458}, "sites": [["Ta", "4a", 0, 0, 0], ["Nb", "4c", 0.25, 0.25, 0.25], ["Mo", "4b", 0.5, 0.5, 0.5], ["Mo", "4d", 0.75, 0.75, 0.75]]}}, "values": {"formation_energy_eV_per_atom": -0.087, "energy_above_hull_meV_per_atom": 79, "cohesive_energy_eV_per_atom": 6.5, "band_gap_eV": 0.0, "states_at_fermi_level_per_eV_per_atom": 0.64, "unenhanced_sommerfeld_coefficient_mJ_per_K2_per_mol_of_atoms": 1.51, "density_g_per_cm3": 11.62, "volume_Å3_per_atom": 16.64, "magnetic_order": "none", "formation_energy_with_spin_orbit_eV_per_atom": -0.089, "band_gap_with_spin_orbit_eV": 0.0, "states_at_fermi_level_with_spin_orbit_per_eV_per_atom": 0.64, "dimensions_of_bonding": 3, "is_polar": false, "nearest_neighbours_Å": {"Nb–Mo": 2.79, "Ta–Mo": 2.79, "Ta–Nb": 2.79}, "neighbours": {"Ta": "4 Nb at 2.79 Å and 10 Mo (4 at 2.79 and 6 at 3.22 Å)", "Nb": "4 Ta at 2.79 Å and 10 Mo (4 at 2.79 and 6 at 3.22 Å)", "Mo1": "4 Nb at 2.79 Å, 4 Mo at 2.79 Å and 6 Ta at 3.22 Å", "Mo2": "4 Ta at 2.79 Å, 4 Mo at 2.79 Å and 6 Nb at 3.22 Å"}, "lowest_mixture_of_other_formulas": [{"formula": "Ta2Nb3Mo4", "space_group": "P-3m1", "share_of_atoms": 0.482, "formation_energy_eV_per_atom": -0.156, "structure_is_by_analogy": true}, {"formula": "Ta2Mo3", "space_group": "I4/mmm", "share_of_atoms": 0.357, "formation_energy_eV_per_atom": -0.199, "structure_is_from": "Alexandria"}, {"formula": "Nb5Mo4", "space_group": "P-3m1", "share_of_atoms": 0.161, "formation_energy_eV_per_atom": -0.125, "structure_is_by_analogy": true}], "energy_above_that_mixture_meV_per_atom": 79}, "notes_on_the_results": {"notes": ["Another structure of this formula, one from OQMD in space group P4/mmm, lies 78 meV per atom below the crystal. That structure has a formation energy of −0.165 eV per atom and 16.7 Å³ per atom, and is listed with 4 atoms in its primitive cell. On its own mesh of k-points, that structure's gap is zero in r²SCAN.", "No lower state came from starting with parallel or opposed spins."]}, "run_times": {"relaxation_and_ground_state": ["The learned potential PET-MAD, first guess at the structure, which DFT may not use (4 atoms): 11 s on 4 vCPUs (AMD EPYC).", "r²SCAN single point, 14 runs: from 5 s (4 atoms, 8×8×8 k-mesh, light settings) to 21 s (8 atoms, 256 k-points, spin-polarised, light settings) on 4 vCPUs (Intel Xeon), summing to 2.3 min.", "r²SCAN relaxation, 2 runs (4 atoms, 4 steps): 10 s (8×8×8 k-mesh) and 22 s (15×15×15 k-mesh) on 4 vCPUs (Intel Xeon).", "r²SCAN single point with band energies (4 atoms, 9×9×9 k-mesh, bands at 132 k-points): 10 s on 4 vCPUs (Intel Xeon).", "r²SCAN single point with density of states (4 atoms, 13×13×13 k-mesh): 11 s on 4 vCPUs (Intel Xeon).", "r²SCAN+SOC single point with density of states (4 atoms, 13×13×13 k-mesh): 14 s on 16 vCPUs (Intel Xeon).", "Together these used 17 vCPU-minutes."]}}